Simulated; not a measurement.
{"formula": "As2S3", "space_group": "P2_1/c", "property": "sound speeds, the Debye temperature, and rough estimates of the thermal conductivity", "method": {"name": "Christoffel's equation for sound, starting from the crystal as relaxed in r²SCAN+D3", "program": "dft", "run_in": "r²SCAN+D3", "by_quantity": ["Debye temperature, longitudinal speed of sound, transverse speed of sound: r²SCAN+D3, from the elastic constants"], "in_general": "The elastic constants, from strained cells in the ground state's own method, give the speeds and the Debye temperature. Cahill's model gives the conductivity of a glass, and Slack's formula a rough one for the crystal, with no scattering calculated and the anharmonicity guessed from Poisson's ratio. In our test on 51 measured crystals, with r²SCAN's elastic constants, Slack's was typically off by a factor of 2.6, either way. The ground state's own program gives the stresses. Our own scripts fit the elastic constants to them, and apply the published formulas."}, "values": {"longitudinal_sound_speed_of_a_polycrystal_in_km/s": 3.33, "shear_sound_speed_of_a_polycrystal_in_km/s": 1.98, "Debye_mean_of_the_sound_speeds_in_km/s": 2.01, "highest_sound_speed_in_any_direction_in_km/s": 5.55, "lowest_sound_speed_in_any_direction_in_km/s": 1.12, "acoustic_impedance_of_a_polycrystal_in_MRayl": 11.5, "Debye_temperature_from_the_elastic_constants_in_K": 209, "least_lattice_thermal_conductivity_at_300_K_by_Cahill's_model_in_W/(m_K)": 0.48, "lattice_thermal_conductivity_at_300_K_by_Slack's_formula_in_W/(m_K)": 1.0}, "structure": {"cell": {"a": 4.292, "b": 9.631, "c": 12.181, "beta": 110.14}, "sites": [["As", "4e", 0.0977, 0.3076, 0.2341], ["As", "4e", 0.3753, 0.1792, 0.0131], ["S", "4e", 0.0563, 0.7062, 0.1223], ["S", "4e", 0.1664, 0.1033, 0.1516], ["S", "4e", 0.3871, 0.6223, 0.9005]], "relaxed_in": "r²SCAN+D3", "starting_structure": "a measured one from the Crystallography Open Database"}, "notes_on_the_results": {"notes": ["Sound, from the elastic constants by the DFT code's r²SCAN+D3: in a polycrystal 3.33 km/s lengthwise and 1.98 in shear, from a bulk modulus of 20.1 GPa, a shear modulus of 13.6 GPa and a density of 3.46 g/cm³. Its acoustic impedance is 11.5 MRayl.", "The three waves' speeds in km/s are 2.85, 2.66 and 1.17 along a; 2.84, 1.93 and 1.12 along b; 5.39, 2.66 and 1.73 along c. Over all directions they range from 1.12 to 5.55.", "Debye temperature: 209 K, from a mean speed of 2.01 km/s, which is over the single crystal's directions and weights the slowest waves most.", "Cahill's model gives 0.48 W/(m K) at 300 K for the conductivity that its lattice would have as a glass, which is roughly the least that it could have.", "Slack's formula gives 0.99 W/(m K) at 300 K, for 20 atoms in the primitive cell and a Grüneisen parameter of 1.38, which is only guessed from Poisson's ratio, 0.22. No scattering of phonons was calculated."]}, "run_times": {"this_calculation": ["r²SCAN+D3 relaxation in a fixed cell for the elastic constants, 9 runs (20 atoms, 40 k-points): from 19 s (1 step) to 89 s (7 steps) on 16 vCPUs, summing to 7.4 min."]}}